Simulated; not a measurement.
{"formula": "Sr2GeO4", "space_group": "P2_1/c", "property": "vacancy", "of": {"defect": "Ge vacancy", "charge": 0}, "method": {"name": "r²SCAN supercell, relaxed in a fixed cell", "program": "dft", "known_error": "In 25 pure metals the vacancy's energy was 0.3 eV from the measured one on average and up to 1.1 eV off, and five vacancies other than O's in compounds with a gap were 0.2 to 1.1 eV too low; no alloy or metallic compound was checked, and of magnetic compounds only two oxides, whose O vacancies were 0.3 and 0.9 eV too high."}, "notes": ["It is in a supercell of 112 atoms that repeats every 12.3 Å.", "In the compound the chemical potential of Ge is at most its element's, and wherever it is lower, the vacancy costs less by as much.", "Only the neutral defect was calculated, though in a crystal with a gap a charged one may cost less.", "The remaining notes are on the crystal's structure and ground state.", "The gap in r²SCAN is typically 20 to 30% too narrow, by our tests."], "caution": "Some of these results are doubtful; see the notes after them.", "values": {"formation_energy_with_its_atom_put_in_its_element_eV": 8.6, "element_as": "Ge (space group Fd-3m)", "change_of_net_moment_muB": 0.0}, "structure": {"cell": {"a": 5.843, "b": 7.218, "c": 11.095, "beta": 116.92}, "sites": [["Sr", "4e", 0.0193, 0.0028, 0.3002], ["Sr", "4e", 0.2994, 0.6535, 0.571], ["Ge", "4e", 0.347, 0.217, 0.5821], ["O", "4e", 0.1437, 0.1693, 0.1379], ["O", "4e", 0.2653, 0.1709, 0.9253], ["O", "4e", 0.2754, 0.5176, 0.061], ["O", "4e", 0.3268, 0.7472, 0.3081]], "relaxed_in": "r²SCAN", "starting_structure": "a calculated one from the Materials Project"}, "ground_state": {"method": "r²SCAN", "program": "dft", "energy_above_hull_meV_per_atom": 0, "magnetic_order": "none"}, "notes_on_the_results": {"notes": ["With no atom moved, it would take 14.23 eV in a run without spin, and perhaps far less with spin.", "Relaxing moves the nearest atoms: 4 O by between 0.84 Å inwards and 0.32 Å outwards. That counts only the distance from the site, and the whole move is up to 1.79 Å. The distances that shorten by 0.4 Å or more, to under 3.6 Å, are 1 Sr–Sr from 4.03 to 3.56 Å, 1 O–Sr from 3.90 to 2.62 Å, 1 O–Sr from 3.32 to 2.76 Å, 2 O–O from 2.87 to 1.46 Å, 1 O–Sr from 4.85 to 3.33 Å, 2 O–Sr from 3.98 to 3.55 Å and 3 more, which may include new bonds.", "The crystal's gap in r²SCAN is 4.50 eV, and the vacancy leaves 8.0 electrons in it, about 0.8 eV above the valence band (from 0.6 to 1.1 eV in this cell).", "A learned potential (PET-OMat) gave DFT its first guess. It also pushed the atoms around this vacancy to look for other minima, and the lowest that it reached in that way led DFT to the form that counts. Such a search can miss a still lower one. Six further starting structures for DFT had a new bond or two between the vacancy's anions. Those gave no clearly lower form. Also relaxed: the same site from the undistorted crystal, 0.36 eV higher (its largest move is O's 1.64 Å, its shortest new contact is O–O at 1.49 Å and its highest filled level lies about 1.3 eV above the valence band); the same site from a starting structure with bonded anions, 0.68 eV higher (its largest move is O's 1.36 Å, its shortest new contact is O–O at 1.44 Å and its highest filled level lies about 0.9 eV above the valence band); the same site from a starting structure with bonded anions, 0.89 eV higher (its largest move is Sr's 1.22 Å, its shortest new contact is O–O at 1.50 Å and its highest filled level lies about 1.0 eV above the valence band)."]}, "run_times": {"this_property": ["The learned potential PET-OMat, relaxations of a supercell with a vacancy (111 atoms, 1 defect position): 1.9 min on 16 vCPUs (AMD EPYC).", "r²SCAN relaxation in a fixed cell, 9 runs (4 k-points): from 52 s (112 atoms, 6 steps) to 2.4 min (111 atoms, 16 steps) on 16 vCPUs (AMD EPYC), summing to 15 min.", "r²SCAN single point, 19 runs: from 10 s (28 atoms, 48 k-points) to 74 s (111 atoms, 12 k-points) on 16 vCPUs (AMD EPYC), summing to 18 min.", "r²SCAN single point (28 atoms, 16 k-points): 17 s on 4 vCPUs (AMD EPYC).", "Together these used 9.2 vCPU-hours.", "Its runs, timed or not, include those on the perfect crystal, but not any shared ones behind its element's energy."]}}